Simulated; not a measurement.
{"formula": "Pd5Al3", "space_group": "Pbam", "property": "Raman spectrum", "method": {"name": "harmonic modes at Γ, from force constants by perturbation theory in r²SCAN", "program": "The DFT code, with our own scripts for the modes and their symmetries", "known_error": "In our tests on 8 metals, half of 23 measured Raman lines were met within 2.1%, but three were 13 to 15% off."}, "notes": ["The lines' areas aren't calculated.", "The k-points can move a metal's low modes far: in our tests a denser mesh raised one by half in one metal, and made a large imaginary one real in another."], "caution": "Some of these results are doubtful; see the notes after them.", "structure": {"cell": {"a": 5.376, "b": 10.511, "c": 4.045}, "sites": [["Pd", "2a", 0, 0, 0], ["Pd", "4g", 0.0959, 0.2673, 0], ["Pd", "4h", 0.1869, 0.6061, 0.5], ["Al", "2c", 0, 0.5, 0], ["Al", "4h", 0.1641, 0.8581, 0.5]], "relaxed_in": "r²SCAN", "starting_structure": "a calculated one from the Materials Project"}, "values": {"lines_allowed_by_symmetry": 18, "strongest_line_cm-1": null, "strongest_line_percent_of_area": null, "strongest_line_efficiency_1e-9_per_cm_per_sr": null, "total_efficiency_1e-9_per_cm_per_sr": null, "lines": [{"frequency_cm-1": 54, "symmetry": "Ag", "kinetic_energy_and_motion": "Pd 95%"}, {"frequency_cm-1": 89, "symmetry": "B2g", "kinetic_energy_and_motion": "Pd 93%"}, {"frequency_cm-1": 114, "symmetry": "Ag", "kinetic_energy_and_motion": "Pd 98%"}, {"frequency_cm-1": 115, "symmetry": "B3g", "kinetic_energy_and_motion": "Pd 97%"}, {"frequency_cm-1": 124, "symmetry": "B1g", "kinetic_energy_and_motion": "Pd 93%"}, {"frequency_cm-1": 126, "symmetry": "Ag", "kinetic_energy_and_motion": "Pd 85%, Al 15%"}, {"frequency_cm-1": 131, "symmetry": "B1g", "kinetic_energy_and_motion": "Pd 96%"}, {"frequency_cm-1": 154, "symmetry": "B1g", "kinetic_energy_and_motion": "Pd 100%"}, {"frequency_cm-1": 154, "symmetry": "Ag", "kinetic_energy_and_motion": "Pd 86%"}, {"frequency_cm-1": 157, "symmetry": "B3g", "kinetic_energy_and_motion": "Pd 100%"}, {"frequency_cm-1": 178, "symmetry": "B2g", "kinetic_energy_and_motion": "Pd 94%"}, {"frequency_cm-1": 216, "symmetry": "Ag", "kinetic_energy_and_motion": "Al 70%, Pd 30%"}, {"frequency_cm-1": 220, "symmetry": "B1g", "kinetic_energy_and_motion": "Pd 71%, Al 29%"}, {"frequency_cm-1": 230, "symmetry": "B1g", "kinetic_energy_and_motion": "Al 70%, Pd 30%"}, {"frequency_cm-1": 258, "symmetry": "B2g", "kinetic_energy_and_motion": "Al 87%"}, {"frequency_cm-1": 268, "symmetry": "B3g", "kinetic_energy_and_motion": "Al 97%"}, {"frequency_cm-1": 271, "symmetry": "Ag", "kinetic_energy_and_motion": "Al 92%"}, {"frequency_cm-1": 284, "symmetry": "B1g", "kinetic_energy_and_motion": "Al 90%"}], "optical_modes_by_where_symmetry_allows_them": {"Raman": "6Ag + 6B1g + 3B2g + 3B3g", "infrared": "4B1u + 9B2u + 9B3u", "neither Raman nor infrared": "5Au"}}, "ground_state": {"method": "r²SCAN", "program": "dft", "energy_above_hull_meV_per_atom": 0, "magnetic_order": "none"}, "notes_on_the_results": {"notes": ["In r²SCAN the crystal has no gap, so any laser would be in resonance.", "A separate calculation of its harmonic spectrum, by frozen waves, found no imaginary mode at its own wavevectors.", "The remaining notes are on the crystal's structure and ground state.", "Learned potentials relaxed some other structures of this formula and put them higher, and DFT didn't calculate them, so one may still be lower."]}, "run_times": {"this_property": ["r²SCAN DFPT Γ-point phonons with their ground state (16 atoms, 378 k-points): 37 min on 16 vCPUs (AMD EPYC)."]}}